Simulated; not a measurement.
{"formula": "LaYCo6", "space_group": "R3m", "property": "magnetic ground state among collinear orders", "method": {"name": "r²SCAN", "program": "dft", "known_error": "On metals of V to Ni other than oxides and halides in our tests, it told rightly whether a magnet has a net moment or is an antiferromagnet in 82 of 96, made strong magnets' net moments 14% too large on average, and gave moments to 13 of 22 that have no magnetic order. Its competing phases and elements may have used any of our builds. Put on one zero, their energies agreed within 0.13 meV per atom in nine of ten, but about one magnetic run in fifty ended in another state."}, "notes": ["The moments are spins alone, and a site's is that within a sphere whose radius is about 0.4 of its atom's shortest bond.", "A label such as La1 counts that element's sites, in the structure's order.", "Moments that are too large can reverse the polarisation's sign, as they do in iron.", "r²SCAN puts the magnetic metals Cr, Fe and Co too low in energy beside many of their compounds, so one that has been made can seem unstable, most of all where that element is among its competing phases.", "In our tests r²SCAN made most magnetic metals' net moments too large, a few by over half. A weak moment can be several times too large, and even a large one may not be real."], "caution": "Some of these results are doubtful; see the notes after them.", "values": {"magnetic_order": "ferromagnetic", "kind_of_order_is_decided_in_this_method": true, "net_moment_μB_per_formula_unit": 8.05, "magnetisation_T": 0.77, "site_moments_μB": {"La1": -0.32, "La2": -0.32, "La3": -0.32, "Y1": -0.28, "Y2": -0.27, "Y3": -0.33, "Co1": 1.91, "Co2": 1.49, "Co3": 1.88, "Co4": 1.89, "Co5": 1.37, "Co6": 1.9, "Co7": 1.69, "Co8": 1.64, "Co9": 1.68, "Co10": 1.72}, "spin_polarisation_at_fermi_level_percent": -48, "list_of_orders": [{"order": "parallel spins", "energy_meV_per_magnetic_atom": 0}, {"order": "spins opposed in none of the Co1–Co7 pairs at 2.33 Å, none of the Co4–Co9 pairs at 2.48 Å, none of the Co10–Co2 pairs at 2.55 Å, none of the Co2–Co8 pairs at 2.56 Å, all of the Co5–Co7 pairs at 2.62 Å and none of the Co5–Co9 pairs at 2.62 Å", "energy_meV_per_magnetic_atom": 10.9}, {"order": "spins opposed in none of the Co1–Co7 pairs at 2.33 Å, none of the Co4–Co9 pairs at 2.48 Å, none of the Co10–Co2 pairs at 2.55 Å, none of the Co2–Co8 pairs at 2.56 Å, none of the Co5–Co7 pairs at 2.62 Å and all of the Co5–Co9 pairs at 2.62 Å", "energy_meV_per_magnetic_atom": 11.3}, {"order": "spins opposed in all of the Co1–Co7 pairs at 2.33 Å, none of the Co4–Co9 pairs at 2.48 Å, none of the Co10–Co2 pairs at 2.55 Å, none of the Co2–Co8 pairs at 2.56 Å, all of the Co5–Co7 pairs at 2.62 Å and none of the Co5–Co9 pairs at 2.62 Å", "energy_meV_per_magnetic_atom": 51}]}, "structure": {"cell": {"a": 5.087, "c": 49.01}, "sites": [["La", "3a", 0, 0, 0], ["La", "3a", 0, 0, 0.1427], ["La", "3a", 0, 0, 0.5], ["Y", "3a", 0, 0, 0.0709], ["Y", "3a", 0, 0, 0.5721], ["Y", "3a", 0, 0, 0.6423], ["Co", "3a", 0, 0, 0.2353], ["Co", "3a", 0, 0, 0.3212], ["Co", "3a", 0, 0, 0.4074], ["Co", "3a", 0, 0, 0.7339], ["Co", "3a", 0, 0, 0.8213], ["Co", "3a", 0, 0, 0.9089], ["Co", "9b", 0.1565, 0.8435, 0.8667], ["Co", "9b", 0.1575, 0.8425, 0.3651], ["Co", "9b", 0.1767, 0.8233, 0.4426], ["Co", "9b", 0.1762, 0.8238, 0.9442]], "relaxed_in": "r²SCAN", "starting_structure": "a guess, made by putting other elements into another crystal's structure, and relaxing or resizing it with learned potentials"}, "ground_state": {"method": "r²SCAN", "program": "dft", "energy_above_hull_meV_per_atom": 82}, "notes_on_the_results": {"notes": ["By their coarse meshes of k-points, the list's energies can be several meV off.", "The polarisation is averaged over about 0.1 eV, and is negative since it favours the minority spin.", "The opposed moments on La and Y are too small to count in the order's name, and over 0.5 μB they would make it ferrimagnetic.", "This is the lowest state found from 52 collinear starts. The list's distances and energies, per Co, are from rougher runs with fewer k-points, on the structure relaxed from parallel spins. With the two compared states relaxed and with the full k-points, the best other state of short period (spins opposed in none of the Co1–Co7 pairs at 2.33 Å, none of Co4–Co9 at 2.48 Å, none of Co10–Co2 at 2.55 Å, all of Co2–Co8 at 2.56 Å, none of Co5–Co7 at 2.62 Å and all of Co5–Co9 at 2.62 Å) lies 22 meV per Co higher. An order that turns over less often, as with two layers up and two down, or unevenly, as with one spin in four, lies closer to parallel spins, at +9.0 meV per Co with the full k-points, but isn't counted as the best other state. At least one more order whose period is longer than the shortest in its direction lies closer too, and isn't counted either. The list leaves out further states, from +15.5 up."]}}